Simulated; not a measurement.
{"formula": "Co2FeF6", "space_group": "P4_2/mnm", "property": "Bader charges", "method": {"name": "r²SCAN+U (U = 2.3 eV on Co and 2.5 eV on Fe), with Bader's analysis of the density", "program": "our DFT code", "known_error": "In our tests on over 100 crystals, our DFT code's and VASP's mean charges of an element differed by 0.01 e in the median, and by about 0.3 e at most, in perchlorates, where our DFT code's match a calculation with all the electrons."}, "notes": ["A Bader charge is not an oxidation state: in a salt it's usually smaller, and in an alloy it also counts how the atoms share the space.", "Our own script averages the atoms' charges, and gives any maximum of the density on a bond between two like atoms of a non-metal or metalloid to those atoms.", "The remaining notes are on the crystal's structure and ground state.", "In our tests on five chlorides and bromides, the gap in r²SCAN with a U was up to 1.5 eV too narrow. We have tested no fluoride, whose gap may be several eV too narrow.", "r²SCAN+U can choose the wrong magnetic order, or give one to a crystal that really has none."], "structure": {"cell": {"a": 4.693, "c": 9.689}, "sites": [["Co", "4e", 0, 0, 0.3332], ["Fe", "2a", 0, 0, 0], ["F", "4f", 0.3043, 0.3043, 0], ["F", "8j", 0.3024, 0.3024, 0.3305]], "relaxed_in": "r²SCAN+U (U = 2.3 eV on Co and 2.5 eV on Fe)", "starting_structure": "a guess, made by putting other elements into another crystal's structure, and relaxing or resizing it with learned potentials"}, "values": {"mean_charges_e": {"Co": 1.56, "Fe": 1.61, "F": -0.79}, "mean_basin_volumes_Å3": {"Co": 9.3, "Fe": 9.7, "F": 13.1}}, "ground_state": {"method": "r²SCAN+U", "program": "our DFT code", "energy_above_hull_meV_per_atom": 2, "magnetic_order": "antiferromagnetic"}, "run_times": {"this_property": ["Our DFT code, r²SCAN+U single point with Bader charges (18 atoms, 192 k-points, spin-polarised): 30 s on 16 vCPUs (AMD EPYC)."]}}